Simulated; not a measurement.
{"series": "Core levels of the products of the adsorption of HF on hydroxylated HfO₂", "what_changes": "its form and face", "about": "These values are gathered from the members' own records, and the series may have further members that aren't given here. A pair of members is compared in the methods that have both. The methods disagree on it if two put it in opposite orders, each by more than any stated margin, and it's otherwise too close to tell if one is within that margin. Signs are counted likewise. A percentage is null where the mean size is within the margin. Agreement between methods doesn't show that they're right.", "quantities": [{"quantity": "F 1s binding energy from the clean face's vacuum level, in eV", "methods_and_checks": ["Plane-wave PAW DFT in VASP 6.6.1, as the difference of total energies with and without a core hole, corrected on a surface for the hole's periodic images. Each functional takes the same structure, which r²SCAN+rVV10 in our DFT code relaxed, mostly from a learned potential's proposal. Each element's binding energies are tied to one measured line, so the functionals' agreement on their size shows little, and it's their changes between members that test them. The runs have a frozen core, and on our test molecules r²SCAN's 2p shifts of Al, Si, P and S were on average 6 to 7% larger than all-electron PySCF's, by up to 0.6 eV, and some metals' were off by as large a share or more. A small shift whose initial- and final-state parts nearly cancel can be off by a larger one. A member with unlike atoms of an element gives the sort that its note names. Unless the quantity names an element, that atom can be of another element from one member to the next, as the one that binds comes first. Outside metals each face has its own zero, its vacuum level, so a change of binding energy between faces includes that of their potentials, and spectra wouldn't show it as it stands. Members can differ in their site and coverage, and their own records have the known errors."], "members": [{"member": "hydroxylated monoclinic HfO₂(-111), with 2.3 terminal OH and 2.3 bridging OH per nm²", "note": "1s of F, bonded to Hf of the surface; its sort is unchecked against measurements", "r²SCAN": 689.46, "HSE06": 689.39, "PBEsol": 689.49}, {"member": "hydroxylated monoclinic HfO₂(001), with 7.6 bridging OH per nm²", "note": "1s of F, bonded to Hf of the surface; its sort is unchecked against measurements", "r²SCAN": 689.0, "HSE06": 688.95, "PBEsol": 689.05}, {"member": "amorphous HfO₂ with 6.7 OH per nm²", "note": "1s of F, bonded to Hf of the surface; its sort is unchecked against measurements", "r²SCAN": 688.76, "HSE06": 688.7, "PBEsol": 688.76}], "agreement": {"margin": 0.1, "all methods": {"on_each_member's_sign": {"agree": 3, "disagree": 0}, "on_each_pair's_order": {"agree": 3, "disagree": 0}}, "HSE06 against r²SCAN": {"on_each_member's_sign": {"agree": 3, "disagree": 0}, "on_each_pair's_order": {"agree": 3, "disagree": 0}, "mean_difference": -0.06, "mean_absolute_difference_as_percent_of_the_mean_size": 0.0, "mean_absolute_difference_in_changes_between_members_as_percent_of_their_mean_size": 2.9}, "PBEsol against r²SCAN": {"on_each_member's_sign": {"agree": 3, "disagree": 0}, "on_each_pair's_order": {"agree": 3, "disagree": 0}, "mean_difference": 0.0267, "mean_absolute_difference_as_percent_of_the_mean_size": 0.0, "mean_absolute_difference_in_changes_between_members_as_percent_of_their_mean_size": 7.1}}}, {"quantity": "shift from free HF's F bonded to H, in eV", "methods_and_checks": ["Plane-wave PAW DFT in VASP 6.6.1, as the difference of total energies with and without a core hole, corrected on a surface for the hole's periodic images. Each functional takes the same structure, which r²SCAN+rVV10 in our DFT code relaxed, mostly from a learned potential's proposal. Each element's binding energies are tied to one measured line, so the functionals' agreement on their size shows little, and it's their changes between members that test them. The runs have a frozen core, and on our test molecules r²SCAN's 2p shifts of Al, Si, P and S were on average 6 to 7% larger than all-electron PySCF's, by up to 0.6 eV, and some metals' were off by as large a share or more. A small shift whose initial- and final-state parts nearly cancel can be off by a larger one. A member with unlike atoms of an element gives the sort that its note names. Unless the quantity names an element, that atom can be of another element from one member to the next, as the one that binds comes first. Outside metals each face has its own zero, its vacuum level, so a change of binding energy between faces includes that of their potentials, and spectra wouldn't show it as it stands. Members can differ in their site and coverage, and their own records have the known errors."], "members": [{"member": "hydroxylated monoclinic HfO₂(-111), with 2.3 terminal OH and 2.3 bridging OH per nm²", "note": "1s of F, bonded to Hf of the surface; counted from free HF's F bonded to H; its sort is unchecked against measurements", "r²SCAN": -4.84, "HSE06": -4.92, "PBEsol": -4.82}, {"member": "hydroxylated monoclinic HfO₂(001), with 7.6 bridging OH per nm²", "note": "1s of F, bonded to Hf of the surface; counted from free HF's F bonded to H; its sort is unchecked against measurements", "r²SCAN": -5.31, "HSE06": -5.36, "PBEsol": -5.26}, {"member": "amorphous HfO₂ with 6.7 OH per nm²", "note": "1s of F, bonded to Hf of the surface; counted from free HF's F bonded to H; its sort is unchecked against measurements", "r²SCAN": -5.55, "HSE06": -5.61, "PBEsol": -5.55}], "agreement": {"margin": 0.1, "all methods": {"on_each_member's_sign": {"agree": 3, "disagree": 0}, "on_each_pair's_order": {"agree": 3, "disagree": 0}}, "HSE06 against r²SCAN": {"on_each_member's_sign": {"agree": 3, "disagree": 0}, "on_each_pair's_order": {"agree": 3, "disagree": 0}, "mean_difference": -0.0633, "mean_absolute_difference_as_percent_of_the_mean_size": 1.2, "mean_absolute_difference_in_changes_between_members_as_percent_of_their_mean_size": 4.2}, "PBEsol against r²SCAN": {"on_each_member's_sign": {"agree": 3, "disagree": 0}, "on_each_pair's_order": {"agree": 3, "disagree": 0}, "mean_difference": 0.0233, "mean_absolute_difference_as_percent_of_the_mean_size": 0.4, "mean_absolute_difference_in_changes_between_members_as_percent_of_their_mean_size": 7.0}}}, {"quantity": "shift from the substrate's own line, of a surface atom that the species has changed, in eV", "methods_and_checks": ["Plane-wave PAW DFT in VASP 6.6.1, as the difference of total energies with and without a core hole, corrected on a surface for the hole's periodic images. Each functional takes the same structure, which r²SCAN+rVV10 in our DFT code relaxed, mostly from a learned potential's proposal. Each element's binding energies are tied to one measured line, so the functionals' agreement on their size shows little, and it's their changes between members that test them. The runs have a frozen core, and on our test molecules r²SCAN's 2p shifts of Al, Si, P and S were on average 6 to 7% larger than all-electron PySCF's, by up to 0.6 eV, and some metals' were off by as large a share or more. A small shift whose initial- and final-state parts nearly cancel can be off by a larger one. A member with unlike atoms of an element gives the sort that its note names. Unless the quantity names an element, that atom can be of another element from one member to the next, as the one that binds comes first. Outside metals each face has its own zero, its vacuum level, so a change of binding energy between faces includes that of their potentials, and spectra wouldn't show it as it stands. Members can differ in their site and coverage, and their own records have the known errors."], "members": [{"member": "hydroxylated monoclinic HfO₂(-111), with 2.3 terminal OH and 2.3 bridging OH per nm²", "note": "4f7/2 of surface Hf bonded to 6 O, and to F of the species; its sort is unchecked against measurements", "r²SCAN": 0.15, "HSE06": 0.16, "PBEsol": 0.14}, {"member": "hydroxylated monoclinic HfO₂(001), with 7.6 bridging OH per nm²", "note": "4f7/2 of surface Hf bonded to 6 O, and to F of the species; its sort is unchecked against measurements", "r²SCAN": 0.43, "HSE06": 0.46, "PBEsol": 0.41}, {"member": "amorphous HfO₂ with 6.7 OH per nm²", "note": "4f7/2 of surface Hf bonded to 6 O, and to F of the species; its sort is unchecked against measurements", "r²SCAN": 0.6, "HSE06": 0.64, "PBEsol": 0.56}], "agreement": {"margin": 0.1, "all methods": {"on_each_member's_sign": {"agree": 3, "disagree": 0}, "on_each_pair's_order": {"agree": 3, "disagree": 0}}, "HSE06 against r²SCAN": {"on_each_member's_sign": {"agree": 3, "disagree": 0}, "on_each_pair's_order": {"agree": 3, "disagree": 0}, "mean_difference": 0.0267, "mean_absolute_difference_as_percent_of_the_mean_size": 6.8, "mean_absolute_difference_in_changes_between_members_as_percent_of_their_mean_size": 6.7}, "PBEsol against r²SCAN": {"on_each_member's_sign": {"agree": 3, "disagree": 0}, "on_each_pair's_order": {"agree": 3, "disagree": 0}, "mean_difference": -0.0233, "mean_absolute_difference_as_percent_of_the_mean_size": 5.9, "mean_absolute_difference_in_changes_between_members_as_percent_of_their_mean_size": 6.7}}}]}